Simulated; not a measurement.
{"formula": "Nb4Pt5Ge5", "space_group": "I-4", "property": "effective masses", "method": {"name": "r²SCAN without spin–orbit coupling or phonons, as the bare bands' conductivity masses, averaged over each edge's carriers at 300 K", "program": "The DFT code and BoltzTraP2 26.3.1", "known_error": "In our tests against HSE06 with spin–orbit coupling, r²SCAN's mean masses were 8% off for the electrons of 12 semiconductors and 13% off for the holes of nine, which were mostly too light."}, "notes": ["A carrier's mass is the harmonic mean over directions.", "The distance to the next band is the least at one k-point, among the states within 0.1 eV of the edge.", "Coordinates of k are in the reciprocal axes of the conventional cell.", "The remaining notes are on the crystal's structure and ground state.", "In an intermetallic compound, boride, carbide or silicide of a transition metal, the gap in r²SCAN can be too wide as well as too narrow."], "structure": {"cell": {"a": 9.469, "c": 6.031}, "sites": [["Nb", "8g", 0.0994, 0.2004, 0.2502], ["Pt", "2a", 0, 0, 0], ["Pt", "8g", 0.1053, 0.7104, 0.4859], ["Ge", "2c", 0, 0.5, 0.25], ["Ge", "8g", 0.0917, 0.2156, 0.7537]], "relaxed_in": "r²SCAN", "starting_structure": "a calculated one from the Open Quantum Materials Database"}, "values": {"electron_mass_mₑ": 0.51, "electron_masses_by_direction_mₑ": {"in the ab plane": 0.76, "along c": 0.3}, "electron_density_of_states_mass_mₑ": 0.95, "effective_density_of_conduction_states_at_300_K_per_cm3": 2.3e+19, "conduction_bottom_at": "zone-boundary point k = (0.5, 0.5, 0)", "distance_to_the_next_conduction_band_eV": 0.35, "hole_mass_mₑ": 2.0, "hole_masses_by_direction_mₑ": {"in the ab plane": 4.7, "along c": 0.9}, "hole_density_of_states_mass_mₑ": 4.4, "effective_density_of_valence_states_at_300_K_per_cm3": 2.3e+20, "valence_top_at": "near k = (0, 0, 0.55)", "distance_to_the_next_valence_band_eV": 0.07}, "ground_state": {"method": "r²SCAN", "program": "dft", "energy_above_hull_meV_per_atom": 2, "magnetic_order": "none"}, "run_times": {"this_property": ["r²SCAN single point with band energies, 2 runs (14 atoms, 32 k-points): 13 s (bands at 1 k-point) and 42 s (bands at 31 k-points) on 4 vCPUs (Intel Xeon).", "r²SCAN single point with band energies, 5 runs (14 atoms, 32 k-points): from 27 s (bands at 259 k-points) to 54 s (bands at 229 k-points) on 16 vCPUs, summing to 3.1 min.", "BoltzTraP2, band interpolation and Boltzmann transport (14 atoms, 7 bands, 689 irreducible k-points): 21 s on 4 vCPUs (Intel Xeon).", "Together these used 55 vCPU-minutes."]}}